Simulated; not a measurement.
{"formula": "Li3Sr2MoO6", "space_group": "C2/m", "property": "magnetic ordering temperature, exchange couplings and magnons", "method": {"name": "r²SCAN+U (U = 2.7 eV on Mo) fit to collinear orders' energies, with a classical Monte Carlo", "program": "The DFT code and UppASD 6.0.2", "known_error": "On oxides and fluorides with a U it was mostly too low, and came within a quarter of the measured ordering temperature for 7 of 9 in our first test but only 1 of 11 in a second, where it gave 0.1 to 2 times the measured one, and it was far too high for a ferromagnetic iodide."}, "notes": ["These values belong to the calculated collinear order, which may well not be the real one, and another order would have others.", "The couplings are from the energies of collinear orders, with the relaxed crystal held. 10 runs were made, in cells of up to 24 atoms. The k-meshes have 32 to 40 points.", "They are fitted to E = −Σ J e·e over pairs of unit vectors, so a positive J favours parallel spins. There are 5 couplings, out to 7.4 Å, which take in those of longer bonds. They have as many terms as there are energies, so nothing tests the fit.", "The model leaves out anisotropy, which can hold a collinear order against a small gain.", "The Curie–Weiss temperature is much rougher than an ordering temperature, and can have the wrong sign where couplings compete.", "A coupling's neighbours are the number of such pairs that an atom of its first site has, on average.", "With the same couplings, quantum spins S would have mean-field and Curie–Weiss temperatures (S + 1)/S times as large as these classical ones.", "With a U the couplings and magnons may still be too strong. Classical spins order too low, which can hide that in the temperature.", "The remaining notes are on the crystal's structure and ground state.", "The gap in r²SCAN+U may be too narrow, but a U on Mo or W can also open a gap in a crystal that is really a metal.", "r²SCAN+U can choose the wrong magnetic order, or give one to a crystal that really has none.", "A U can give moments to a compound with one d electron that really has none, as it does the metal SrVO₃, and VO₂, whose ions really pair."], "caution": "Some of these results are doubtful; see the notes after them.", "structure": {"cell": {"a": 5.714, "b": 10.746, "c": 5.203, "beta": 109.07}, "sites": [["Li", "2a", 0, 0, 0], ["Li", "4g", 0, 0.3916, 0], ["Sr", "4h", 0, 0.1718, 0.5], ["Mo", "2d", 0, 0.5, 0.5], ["O", "4i", 0.2732, 0, 0.7302], ["O", "8j", 0.2029, 0.3706, 0.7436]], "relaxed_in": "r²SCAN+U (U = 2.7 eV on Mo)", "starting_structure": "a guess, made by putting other elements into a known structure and scaling its cell"}, "values": {"neel_temperature_K": 3.8, "mean_field_temperature_K": 11, "curie_weiss_temperature_K": -9.8, "model_keeps_the_order": false, "magnon_bandwidth_meV": null, "mean_spins_with_what_they_induce_μB": {"Mo": 1.0}, "chief_couplings": [{"pair": "Mo–Mo", "distance_Å": 5.2, "neighbours": 2, "spins": "opposed", "J_meV": -1.09}, {"pair": "Mo–Mo", "distance_Å": 5.71, "neighbours": 2, "spins": "opposed", "J_meV": -0.36}, {"pair": "Mo–Mo", "distance_Å": 6.09, "neighbours": 4, "spins": "half opposed", "J_meV": 0.09}, {"pair": "Mo–Mo", "distance_Å": 6.35, "neighbours": 2, "spins": "parallel", "J_meV": -0.02}, {"pair": "Mo–Mo", "distance_Å": 7.37, "neighbours": 4, "spins": "half opposed", "J_meV": 0.01}]}, "ground_state": {"method": "r²SCAN+U", "program": "dft", "energy_above_hull_meV_per_atom": 95, "magnetic_order": "antiferromagnetic"}, "notes_on_the_results": {"notes": ["All of one atom's couplings add up to: Mo +2.88 meV. In such a sum each counts as positive where it favours this order. In the model, parallel spins lie 2.7 meV per spin above this order, with the structure held.", "Cooled in UppASD, the model ends in a spiral or canted state, 0.01 meV per spin below this order. That gain is 0.4% of the cooled state's energy. In that state the Mo–Mo pairs at 6.09 Å that are opposed in this order have a mean cosine of −0.17, and the Mo–Mo pairs at 6.09 Å that are parallel in this order have a mean cosine of +0.50.", "In a classical Monte Carlo (UppASD) the cooled state orders at 3.8 K, against 11 K in mean field. That state isn't the collinear order that was calculated, but is nearly level with it and has no net moment either, so its temperatures are taken for the crystal's.", "The remaining notes are on the crystal's structure and ground state.", "The crystal's relaxation moved far from the starting structure."]}, "run_times": {"this_property": ["r²SCAN+U single point, 10 runs (24 atoms, spin-polarised): from 9 s to 37 s (both of those: 36 k-points) on 16 vCPUs (Intel Xeon), summing to 2.4 min.", "UppASD, classical Heisenberg Monte Carlo temperature scan with the model's ground state and spin waves (2 spins and 14 couplings per cell, supercells of some thousands of spins): 49 s on 16 vCPUs (AMD EPYC).", "Together these used 51 vCPU-minutes."]}}